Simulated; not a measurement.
{"material": "amorphous Si₇₆H₂₄ at 2.329 g/cm³", "nominal_atomic_percent": {"H": 24.0, "Si": 76.0}, "how_its_cells_were_made": "Learned potentials (NEPs) cooled 6 melts of about 118 atoms (starting temperature 1800 to 2100 K) at 4.3 to 270 K/ps, at the stated density. Of several coolings of each, the amorphous one of lowest energy was annealed by the learned potential PET-MAD. The amorphous ones were 4 from NEP89 and 2 from the NEP fitted to PBEsol. VASP, in r²SCAN+rVV10 without spin, then relaxed each glass's atoms at 0 K. Springs hindered gas molecules from forming while it was hot. The density is an input. So fast a quench leaves far more dangling bonds than a real film has, and the composition may really crystallise or unmix.", "cell": "Number 1 of 6. One cell's values scatter about the glass's.", "atoms_in_the_cell": {"H": 28, "Si": 89}, "structure": {"method": "A learned potential's quench, last relaxed in r²SCAN+rVV10 by our DFT code.", "cubic_cell_side_angstrom": 12.17, "positions_angstrom": {"H": [[8.53, 1.59, 1.88], [8.16, 2.28, 11.44], [5.31, 10.73, 8.46], [11.77, 11.1, 11.06], [11.09, 2.79, 5.11], [6.23, 4.04, 2.57], [0.01, 10.41, 1.53], [8.81, 11.72, 11.04], [5.2, 0.1, 0.15], [10.47, 11.48, 0.75], [6.48, 9.06, 10.07], [4.16, 12.01, 10.27], [4.96, 3.51, 10.61], [6.29, 11.18, 10.59], [4.97, 6.3, 11.3], [6.81, 4.17, 9.56], [7.03, 7.79, 0.04], [0.15, 0.29, 1.33], [6.26, 3.81, 11.38], [4.42, 2.65, 0.64], [10.76, 1.24, 11.88], [2.2, 11.2, 11.32], [4.87, 4.54, 0.75], [8.32, 1.88, 6.19], [5.91, 1.39, 10.86], [6.55, 2.37, 1.07], [4.82, 11.7, 2.23], [9.75, 2.13, 3.67]], "Si": [[4.42, 6.64, 4.41], [7.43, 9.7, 9.11], [3.95, 3.07, 9.62], [3.54, 2.17, 6.13], [8.79, 7.86, 5.81], [9.97, 8.56, 11.57], [8.28, 0.37, 6.2], [0.22, 10.78, 9.75], [5.88, 11.0, 11.98], [6.7, 9.62, 3.12], [4.88, 3.41, 7.51], [9.11, 3.42, 3.99], [2.61, 10.5, 0.4], [6.03, 7.44, 2.86], [3.77, 9.04, 7.59], [2.79, 7.03, 6.94], [9.44, 8.59, 9.33], [3.43, 12.07, 1.82], [6.8, 3.46, 3.83], [3.9, 2.28, 3.84], [1.29, 8.72, 9.94], [8.23, 6.98, 11.8], [4.81, 7.3, 0.97], [5.07, 12.16, 8.06], [3.69, 5.3, 1.24], [4.4, 6.5, 9.87], [6.96, 3.13, 8.5], [1.5, 3.22, 6.18], [1.43, 0.53, 9.2], [4.41, 9.25, 11.95], [3.46, 4.59, 3.48], [10.56, 6.3, 6.05], [10.4, 8.94, 2.85], [3.24, 1.02, 10.45], [11.96, 9.84, 4.34], [8.6, 4.96, 0.71], [10.54, 4.48, 11.7], [11.49, 5.86, 8.11], [11.86, 1.75, 5.88], [0.97, 4.24, 8.22], [7.79, 6.5, 4.09], [10.73, 1.72, 7.87], [8.3, 6.54, 9.51], [3.3, 1.7, 0.45], [7.28, 3.18, 0.07], [1.82, 9.2, 3.43], [12.12, 3.32, 2.46], [1.31, 2.85, 0.64], [4.91, 5.58, 6.75], [8.18, 11.8, 9.69], [11.6, 2.43, 11.54], [3.6, 8.64, 9.88], [9.4, 5.34, 2.81], [2.26, 0.69, 3.6], [0.14, 6.27, 4.47], [2.87, 0.34, 7.41], [5.21, 8.58, 5.86], [1.24, 4.28, 4.15], [6.24, 6.55, 8.42], [0.95, 9.28, 1.27], [6.48, 1.15, 9.5], [8.7, 9.54, 4.28], [7.53, 10.81, 1.33], [9.61, 11.95, 7.96], [2.61, 4.93, 9.76], [7.77, 0.53, 2.59], [6.05, 0.05, 5.93], [9.07, 4.5, 6.03], [9.17, 11.82, 4.25], [0.15, 9.35, 6.58], [9.18, 3.38, 8.0], [6.82, 4.97, 5.51], [11.22, 6.73, 2.49], [2.98, 10.87, 4.46], [0.21, 1.03, 2.62], [1.92, 4.91, 12.01], [0.78, 7.58, 8.0], [5.25, 10.51, 4.63], [6.0, 1.33, 3.96], [0.13, 2.38, 9.36], [9.72, 10.22, 0.98], [7.02, 8.4, 7.23], [2.24, 10.45, 6.62], [12.12, 5.91, 0.46], [9.93, 4.96, 9.52], [11.44, 12.11, 4.4], [0.05, 7.98, 11.74], [10.84, 10.07, 8.16], [2.2, 7.35, 4.7]]}}, "density": {"method": "It's an input.", "g_per_cm3": 2.33}, "pressure": {"method": "The static pressure at that density, in r²SCAN+rVV10 by our DFT code.", "known_error": "It was within 1.5 GPa of VASP's in 19 films. It depends on the quench, and isn't a prediction of a deposited film's stress.", "gpa": 7.4}, "thermal_conductivity": {"method": "Calculated by the harmonic theory of Allen and Feldman, in r²SCAN+rVV10 without spin, by our plane-wave PAW DFT code. That relaxed the cell's atoms again at its volume, to 0.003 eV/Å, and found its force constants by perturbation theory, at 500 eV and the k-point (¼, ¼, ¼). They were interpolated to 4×4×4 wavevectors. The long-ranged forces of the Born charges are left out in this cell, where the filled and empty levels at that k-point, which may be a defect's, lie within 0.5 eV, and the levels there are smeared by 0.05 eV. A mode's diffusivity sums its couplings to the others by the heat flux, and we gave that sum's delta function a Gaussian's standard deviation of 1.2 meV, which is four spacings of the lower half of the modes. The modes have Bose–Einstein statistics, and the structure is frozen at every temperature. Anharmonicity, the long free paths of sound waves, any electrons' heat and a film's interfaces are left out.", "known_error": "It failed its check, and can read far too low. For 17 films of silicon nitride, silicon and carbon at room temperature, it gave a median 0.7 of the measured value, and 0.4 to 1.0 for eight in ten. It told them apart no better than one constant does. Hydrogenated silicon came out at a third of the measured value, and a bulk diamond-like carbon at under a tenth. Three carbon films read 0.8 to 1.5 at room temperature, and 0.4 to 0.9 at 100 K.", "cautions": ["Some of these results are doubtful; see the notes after them."], "at_300_k_w_per_m_k": 0.626, "along_x_y_and_z_at_300_k_w_per_m_k": [0.665, 0.609, 0.603], "by_temperature_w_per_m_k": {"100 K": 0.382, "150 K": 0.489, "200 K": 0.556, "250 K": 0.598, "300 K": 0.626, "400 K": 0.657, "500 K": 0.674, "600 K": 0.683}, "notes_on_the_results": {"cautions": ["In this cell, halving or doubling the Gaussian changes the value at 100 K by 10%."]}}, "run_times": ["r²SCAN+rVV10 relaxation, perturbation theory and Allen–Feldman sums in our DFT code (117 atoms): 1,318 s on 16 vCPUs (AMD EPYC)."]}